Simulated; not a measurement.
{"series": "Crystals of MCl4", "what_changes": "the metal M, or the crystal's form", "about": "These values are gathered from the members' own records, and the series may have further members that aren't given here. A pair of members is compared in the methods that have both. The methods disagree on it if two put it in opposite orders, each by more than any stated margin, and it's otherwise too close to tell if one is within that margin. Signs are counted likewise. A percentage is null where the mean size is within the margin. Agreement between methods doesn't show that they're right.", "quantities": [{"quantity": "the static energy of sublimation, in kJ/mol", "methods_and_checks": ["Plane-wave PAW DFT in VASP 6.6.1, at 520 eV, without spin–orbit coupling. rev-vdW-DF2 relaxed the crystal, with its cell and in its starting symmetry unless a mode at Γ proved clearly unstable, and the free molecule. r²SCAN-D4, r²SCAN+rVV10 and, in all but the dearest crystals, PBE0-D4 are single points on those structures. The compound is taken to stay this crystal and to evaporate whole: melting, other crystal forms, the loss of a ligand and decomposition weren't calculated, so a value doesn't show that it can be sublimed. In a check against measurements, rev-vdW-DF2 met our marks for enthalpies and temperatures, but missed our mark for changes between like compounds. They're mostly halides, carbonyls, cyclopentadienyls and β-diketonates, with no amide or alkoxide. Some vibrations, single points and gases' shapes were redone after its first scores. On 69 measured crystals the enthalpy's mean error was 13% in rev-vdW-DF2, 13% in r²SCAN-D4, 19% in r²SCAN+rVV10 and 11% in PBE0-D4, with biases of +8%, +3%, +17% and +3%. Part of that is the measurements', as two of one compound differ by 13% on average, in the 39 that have several. In rev-vdW-DF2 the change between 92 like pairs was off by 14 kJ/mol (81% of its mean size), with the right sign in 40 of the 53 changes of 10 kJ/mol or more. On 29, the kelvins at which a measured pressure is reached were off by 8%, 12%, 8% and 12%, in that order of methods, and the pressures by a mean 1.0, 1.6, 1.0 and 1.7 powers of ten. For the 16 metal-organics, hypothetical packings included, log10 of the calculated pressure over the measured one averaged +1.2, +1.9, +0.1 and +2.4, and 9 M(acac)3's entropies of sublimation were 12 to 20% too high, which r²SCAN+rVV10's high enthalpies offset. Hypothetical packings were off by 24% in 25 enthalpies and 15% in 6 temperatures, in rev-vdW-DF2. The worst temperature, ZrBr4's, was off by -44%."], "members": [{"member": "TiCl4 in P2_1/c, COD 2201249", "note": "A second DFT program, our DFT code, repeated 44 early crystals' static energies on the same structures. It differed by a mean 1.5% in r²SCAN+rVV10, but was always lower in rev-vdW-DF2: by 4 to 7% for compounds with carbon, and by up to 18% for halides.", "rev-vdW-DF2": 51.5, "r²SCAN-D4": 47.1, "r²SCAN+rVV10": 53.4, "PBE0-D4": 56.1}, {"member": "ZrCl4 in P2/c, COD 1537550", "note": "Its crystal is joined without end, and has no separate molecules. The series' name and static energies go by its monomer. A second DFT program, our DFT code, repeated 44 early crystals' static energies on the same structures. It differed by a mean 1.5% in r²SCAN+rVV10, but was always lower in rev-vdW-DF2: by 4 to 7% for compounds with carbon, and by up to 18% for halides.", "rev-vdW-DF2": 101.0, "r²SCAN-D4": 92.8, "r²SCAN+rVV10": 110.2, "PBE0-D4": 95.0}, {"member": "HfCl4 in P2/c, COD 8104039", "note": "Its crystal is joined without end, and has no separate molecules. The series' name and static energies go by its monomer. A second DFT program, our DFT code, repeated 44 early crystals' static energies on the same structures. It differed by a mean 1.5% in r²SCAN+rVV10, but was always lower in rev-vdW-DF2: by 4 to 7% for compounds with carbon, and by up to 18% for halides.", "rev-vdW-DF2": 101.2, "r²SCAN-D4": 90.0, "r²SCAN+rVV10": 108.9, "PBE0-D4": 91.5}], "agreement": {"margin": 2.0, "all methods": {"on_each_member's_sign": {"agree": 3, "disagree": 0}, "on_each_pair's_order": {"agree": 2, "disagree": 0, "too_close_to_tell": 1}}, "r²SCAN-D4 against rev-vdW-DF2": {"on_each_member's_sign": {"agree": 3, "disagree": 0}, "on_each_pair's_order": {"agree": 2, "disagree": 0, "too_close_to_tell": 1}, "mean_difference": -7.93, "mean_absolute_difference_as_percent_of_the_mean_size": 9.4, "mean_absolute_difference_in_changes_between_members_as_percent_of_their_mean_size": 13.7}, "r²SCAN+rVV10 against rev-vdW-DF2": {"on_each_member's_sign": {"agree": 3, "disagree": 0}, "on_each_pair's_order": {"agree": 2, "disagree": 0, "too_close_to_tell": 1}, "mean_difference": 6.27, "mean_absolute_difference_as_percent_of_the_mean_size": 7.4, "mean_absolute_difference_in_changes_between_members_as_percent_of_their_mean_size": 14.7}, "PBE0-D4 against rev-vdW-DF2": {"on_each_member's_sign": {"agree": 3, "disagree": 0}, "on_each_pair's_order": {"agree": 2, "disagree": 0, "too_close_to_tell": 1}, "mean_difference": -3.7, "mean_absolute_difference_as_percent_of_the_mean_size": 8.0, "mean_absolute_difference_in_changes_between_members_as_percent_of_their_mean_size": 28.8}}}, {"quantity": "the temperature at which the crystal's vapour pressure is 133 Pa, in K", "methods_and_checks": ["Plane-wave PAW DFT in VASP 6.6.1, at 520 eV, without spin–orbit coupling. rev-vdW-DF2 relaxed the crystal, with its cell and in its starting symmetry unless a mode at Γ proved clearly unstable, and the free molecule. r²SCAN-D4, r²SCAN+rVV10 and, in all but the dearest crystals, PBE0-D4 are single points on those structures. The compound is taken to stay this crystal and to evaporate whole: melting, other crystal forms, the loss of a ligand and decomposition weren't calculated, so a value doesn't show that it can be sublimed. Every method shares rev-vdW-DF2's harmonic vibrations. The crystal has no thermal expansion or disorder, which overstates the entropy of sublimation and the pressure. The gas is ideal, with one conformer and any mirror image. Above its melting point the real pressure is the liquid's, which is lower. In a check against measurements, rev-vdW-DF2 met our marks for enthalpies and temperatures, but missed our mark for changes between like compounds. They're mostly halides, carbonyls, cyclopentadienyls and β-diketonates, with no amide or alkoxide. Some vibrations, single points and gases' shapes were redone after its first scores. On 69 measured crystals the enthalpy's mean error was 13% in rev-vdW-DF2, 13% in r²SCAN-D4, 19% in r²SCAN+rVV10 and 11% in PBE0-D4, with biases of +8%, +3%, +17% and +3%. Part of that is the measurements', as two of one compound differ by 13% on average, in the 39 that have several. In rev-vdW-DF2 the change between 92 like pairs was off by 14 kJ/mol (81% of its mean size), with the right sign in 40 of the 53 changes of 10 kJ/mol or more. On 29, the kelvins at which a measured pressure is reached were off by 8%, 12%, 8% and 12%, in that order of methods, and the pressures by a mean 1.0, 1.6, 1.0 and 1.7 powers of ten. For the 16 metal-organics, hypothetical packings included, log10 of the calculated pressure over the measured one averaged +1.2, +1.9, +0.1 and +2.4, and 9 M(acac)3's entropies of sublimation were 12 to 20% too high, which r²SCAN+rVV10's high enthalpies offset. Hypothetical packings were off by 24% in 25 enthalpies and 15% in 6 temperatures, in rev-vdW-DF2. The worst temperature, ZrBr4's, was off by -44%."], "members": [{"member": "TiCl4 in P2_1/c, COD 2201249", "note": "A second DFT program, our DFT code, repeated 44 early crystals' static energies on the same structures. It differed by a mean 1.5% in r²SCAN+rVV10, but was always lower in rev-vdW-DF2: by 4 to 7% for compounds with carbon, and by up to 18% for halides.", "rev-vdW-DF2": 225.0, "r²SCAN-D4": 204.0, "r²SCAN+rVV10": 233.0, "PBE0-D4": 246.0}, {"member": "ZrCl4 in P2/c, COD 1537550", "note": "Its crystal is joined without end, and has no separate molecules. The series' name and static energies go by its monomer. A second DFT program, our DFT code, repeated 44 early crystals' static energies on the same structures. It differed by a mean 1.5% in r²SCAN+rVV10, but was always lower in rev-vdW-DF2: by 4 to 7% for compounds with carbon, and by up to 18% for halides.", "rev-vdW-DF2": 398.0, "r²SCAN-D4": 364.0, "r²SCAN+rVV10": 437.0, "PBE0-D4": 373.0}, {"member": "HfCl4 in P2/c, COD 8104039", "note": "Its crystal is joined without end, and has no separate molecules. The series' name and static energies go by its monomer. A second DFT program, our DFT code, repeated 44 early crystals' static energies on the same structures. It differed by a mean 1.5% in r²SCAN+rVV10, but was always lower in rev-vdW-DF2: by 4 to 7% for compounds with carbon, and by up to 18% for halides.", "rev-vdW-DF2": 396.0, "r²SCAN-D4": 349.0, "r²SCAN+rVV10": 428.0, "PBE0-D4": 356.0}], "agreement": {"margin": 5.0, "all methods": {"on_each_member's_sign": {"agree": 3, "disagree": 0}, "on_each_pair's_order": {"agree": 2, "disagree": 0, "too_close_to_tell": 1}}, "r²SCAN-D4 against rev-vdW-DF2": {"on_each_member's_sign": {"agree": 3, "disagree": 0}, "on_each_pair's_order": {"agree": 2, "disagree": 0, "too_close_to_tell": 1}, "mean_difference": -34.0, "mean_absolute_difference_as_percent_of_the_mean_size": 10.0, "mean_absolute_difference_in_changes_between_members_as_percent_of_their_mean_size": 15.0}, "r²SCAN+rVV10 against rev-vdW-DF2": {"on_each_member's_sign": {"agree": 3, "disagree": 0}, "on_each_pair's_order": {"agree": 2, "disagree": 0, "too_close_to_tell": 1}, "mean_difference": 26.3, "mean_absolute_difference_as_percent_of_the_mean_size": 7.8, "mean_absolute_difference_in_changes_between_members_as_percent_of_their_mean_size": 17.9}, "PBE0-D4 against rev-vdW-DF2": {"on_each_member's_sign": {"agree": 3, "disagree": 0}, "on_each_pair's_order": {"agree": 2, "disagree": 0, "too_close_to_tell": 1}, "mean_difference": -14.7, "mean_absolute_difference_as_percent_of_the_mean_size": 8.4, "mean_absolute_difference_in_changes_between_members_as_percent_of_their_mean_size": 35.3}}}]}